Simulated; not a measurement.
{"formula": "Na2AgPS4", "space_group": "Pmn2_1", "property": "effective masses", "method": {"name": "r²SCAN without spin–orbit coupling or phonons, as the bare bands' conductivity masses, averaged over each edge's carriers at 300 K", "program": "The DFT code and BoltzTraP2 26.3.1", "known_error": "In our tests against HSE06 with spin–orbit coupling, r²SCAN's mean masses were 8% off for the electrons of 12 semiconductors and 13% off for the holes of nine, which were mostly too light."}, "notes": ["A carrier's mass is the harmonic mean over directions.", "The distance to the next band is the least at one k-point, among the states within 0.1 eV of the edge.", "Coordinates of k are in the reciprocal axes of the conventional cell.", "The remaining notes are on the crystal's structure and ground state.", "r²SCAN puts Cu's and Ag's filled d levels too high, so such a compound's gap is typically 0.6 to 1.1 eV too narrow, and can close."], "caution": "The crystal's structure or ground state is in some doubt; see the notes after the results.", "structure": {"cell": {"a": 7.696, "b": 6.697, "c": 6.889}, "sites": [["Na", "4b", 0.2459, 0.3011, 0], ["Ag", "2a", 0, 0.2384, 0.4287], ["P", "2a", 0, 0.72, 0.9261], ["S", "2a", 0, 0.474, 0.7456], ["S", "2a", 0, 0.6126, 0.2031], ["S", "4b", 0.2095, 0.8984, 0.8596]], "relaxed_in": "r²SCAN", "starting_structure": "a calculated one from the Alexandria database"}, "values": {"electron_mass_mₑ": 1.2, "electron_masses_by_direction_mₑ": {"along a": 0.62, "along c": 1.7, "along b": 2.8}, "electron_density_of_states_mass_mₑ": 2.2, "effective_density_of_conduction_states_at_300_K_per_cm3": 7.9e+19, "conduction_bottom_at": "near k = (0, 0.15, 0)", "distance_to_the_next_conduction_band_eV": 0.08, "hole_mass_mₑ": 1.3, "hole_masses_by_direction_mₑ": {"along a": 0.83, "along c": 1.5, "along b": 2.2}, "hole_density_of_states_mass_mₑ": 1.3, "effective_density_of_valence_states_at_300_K_per_cm3": 3.9e+19, "valence_top_at": "Γ", "distance_to_the_next_valence_band_eV": 0.35}, "ground_state": {"method": "r²SCAN", "program": "dft", "energy_above_hull_meV_per_atom": 36, "magnetic_order": "none"}, "notes_on_the_results": {"notes": ["The remaining notes are on the crystal's structure and ground state.", "The crystal's relaxation moved far from the starting structure."]}, "run_times": {"this_property": ["r²SCAN single point with band energies, 5 runs (16 atoms, 36 k-points): from 13 s (bands at 36 k-points) to 47 s (bands at 320 k-points) on 16 vCPUs, summing to 2.1 min.", "r²SCAN single point with band energies (16 atoms, 36 k-points, bands at 9 k-points): 25 s on 4 vCPUs (Intel Xeon).", "BoltzTraP2, band interpolation and Boltzmann transport (16 atoms, 5 bands, 435 irreducible k-points): 10 s on 4 vCPUs (AMD EPYC).", "Together these used 36 vCPU-minutes."]}}